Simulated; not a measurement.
{"formula": "LaSc2Ag", "space_group": "P4/mmm", "property": "magnetic moments under pressure", "method": {"name": "r²SCAN, from cells of slightly less and more volume with the shape and atoms relaxed, at 0 K", "program": "dft", "known_error": "In our tests of r²SCAN on three strongly magnetic metals, the net moment's fall with pressure was within 12% of the measured one in two of them, but three times too small in YFe₂, and in 29 crystals whose d ln m/d ln V was 1 or more, another meta-GGA found no magnetic order in half, and typically differed by a factor of two in the rest."}, "caution": "The crystal's structure or ground state is in some doubt; see the notes after the results.", "values": {"log_moment_slope_with_log_volume": 0.35, "hydrostatic_bulk_modulus_GPa": 49.9}, "structure": {"cell": {"a": 3.488, "c": 8.312}, "sites": [["La", "1a", 0, 0, 0], ["Sc", "2h", 0.5, 0.5, 0.3008], ["Ag", "1b", 0, 0, 0.5]], "relaxed_in": "r²SCAN", "starting_structure": "a calculated one from the Alexandria database"}, "ground_state": {"method": "r²SCAN", "program": "dft", "energy_above_hull_meV_per_atom": 60, "magnetic_order": "antiferromagnetic"}, "notes_on_the_results": {"notes": ["With 2% less and more volume (steps of 0.02 in ln V), and the shape and atoms relaxed, in the same magnetic order, the pressure changes by +1.03 and −0.96 GPa, which is a bulk modulus of 49.9 GPa. Each 1% of volume changes a by 0.31% and c by 0.39%.", "The integral of the spin density's size, which is 0.56 μB per atom, changes by −0.86% when squeezed and by +0.54% when stretched, so d ln m/d ln V is 0.35.", "The remaining notes are on the crystal's structure and ground state.", "DFT often gives a metal weak moments that the real one lacks, so this one's may not be real."]}, "run_times": {"this_property": ["r²SCAN relaxation in a fixed cell, 7 runs (8 atoms, 400 k-points, spin-polarised): from 15 s (1 step) to 44 s (3 steps) on 16 vCPUs, summing to 3.3 min."]}}